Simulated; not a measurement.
{"formula": "Cd2MnSe3", "space_group": "Cc", "property": "band gap", "method": {"name": "HSE06, without phonons or spin–orbit coupling", "program": "dft", "known_error": "In our tests on eight chalcogenides of divalent manganese, HSE06 missed the measured gap by 0.3 eV on average, and was about 1 eV too narrow in the one oxide."}, "notes": ["Whether the gap is direct is judged in the zone of the magnetic cell, which is twice as large as the crystal's primitive cell and folds its bands.", "The remaining notes are on the crystal's structure and ground state.", "r²SCAN+rVV10 can choose the wrong magnetic order, or give one to a crystal that really has none."], "values": {"band_gap_eV": 2.04, "gap_type": "direct", "least_direct_gap_eV": 2.04}, "structure": {"cell": {"a": 7.36, "b": 12.747, "c": 7.345, "beta": 109.38}, "sites": [["Cd", "4a", 0, 0.0838, 0], ["Cd", "4a", 0.0013, 0.2526, 0.4999], ["Mn", "4a", 0.0018, 0.4192, 0.0018], ["Se", "4a", 0.119, 0.4231, 0.3657], ["Se", "4a", 0.1217, 0.2572, 0.8806], ["Se", "4a", 0.1383, 0.0841, 0.381]], "relaxed_in": "r²SCAN+rVV10", "starting_structure": "a calculated one from the Alexandria database"}, "ground_state": {"method": "r²SCAN+rVV10", "program": "dft", "energy_above_hull_meV_per_atom": 12, "band_gap_eV": 1.42, "magnetic_order": "antiferromagnetic"}, "run_times": {"this_property": ["HSE06 single point with band energies (24 atoms, 12 k-points, bands at 7 k-points, spin-polarised): 4.2 min on 32 vCPUs (Intel Xeon)."]}}